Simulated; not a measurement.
{"formula": "CuMn4InSe8", "space_group": "F-43m", "property": "magnetic moments under pressure", "method": {"name": "r²SCAN, from cells of slightly less and more volume with the shape and atoms relaxed, at 0 K", "program": "dft", "known_error": "In our tests of r²SCAN on three strongly magnetic metals, the net moment's fall with pressure was within 12% of the measured one in two of them, but three times too small in YFe₂, and in 29 crystals whose d ln m/d ln V was 1 or more, another meta-GGA found no magnetic order in half, and typically differed by a factor of two in the rest."}, "notes": ["The remaining notes are on the crystal's structure and ground state.", "Without a U, r²SCAN can turn an insulating sulfide or selenide with moments into a metal, as r²SCAN did GaV₄S₈ in our tests, though most such metals had no gap in HSE06 either.", "r²SCAN can give a metal moments that are too large, or that the real one lacks, and can choose the wrong order."], "caution": "The crystal's structure or ground state is in some doubt; see the notes after the results.", "values": {"log_moment_slope_with_log_volume": 0.51, "hydrostatic_bulk_modulus_GPa": 67.1}, "structure": {"cell": {"a": 10.756}, "sites": [["Cu", "4a", 0, 0, 0], ["In", "4c", 0.25, 0.25, 0.25], ["Mn", "16e", 0.6301, 0.6301, 0.6301], ["Se", "16e", 0.3881, 0.3881, 0.3881], ["Se", "16e", 0.8698, 0.8698, 0.8698]], "relaxed_in": "r²SCAN", "starting_structure": "a guess, made by putting other elements into a known structure and scaling its cell"}, "ground_state": {"method": "r²SCAN", "program": "dft", "energy_above_hull_meV_per_atom": 21, "magnetic_order": "ferromagnetic"}, "notes_on_the_results": {"notes": ["With 2% less and more volume (steps of 0.02 in ln V), and the shape and atoms relaxed, in the same magnetic order, the pressure changes by +1.40 and −1.28 GPa, which is a bulk modulus of 67.1 GPa.", "The integral of the spin density's size, which is 1.32 μB per atom, changes by −1.03% when squeezed and by +1.02% when stretched, so d ln m/d ln V is 0.51. The net moment changes by 0.000 and +0.002 μB per formula unit.", "The remaining notes are on the crystal's structure and ground state.", "The Mn ions lie on a symmetry axis and, by a rough count from the net moment, may have their d level partly filled, and no run started from a Jahn–Teller distortion that alternates from ion to ion. So r²SCAN could have missed a gap that needs such a distortion, or an order of the orbitals or charges."]}, "run_times": {"this_property": ["r²SCAN relaxation in a fixed cell, 3 runs (14 atoms, 7×7×7 k-mesh, spin-polarised): from 41 s (3 steps) to 62 s (4 steps) on 16 vCPUs (Intel Xeon), summing to 2.4 min."]}}